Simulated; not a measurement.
{"formula": "CoI2", "space_group": "P-3m1", "property": "relaxed structure and ground state", "method": {"name": "PBEsol", "program": "dft", "in_general": "The crystal is relaxed with density functional theory in a plane-wave PAW code, using PBEsol, a GGA functional, with spin. DFT starts from a learned potential's guess (PET-MAD or PET-OMat) where that lies near the starting structure, and from the starting structure too where the guess goes far. A few collinear magnetic orders are tried wherever a moment survives, and the relaxation keeps the starting symmetry unless such an order lowers it. All this is at 0 K, for perfectly ordered crystals, without zero-point energy, spin–orbit coupling, a Hubbard U or long-range dispersion forces.", "caveats": ["The ground state's runs didn't search the filling of the open d or f shell, so a state of lower energy, perhaps with a gap, may have been missed."]}, "caution": "Some of these results are doubtful; see the notes after them.", "structure": {"cell": {"a": 3.797, "c": 6.285}, "sites": [["Co", "1a", 0, 0, 0], ["I", "2d", "1/3", "2/3", 0.2255]], "relaxed_in": "PBEsol", "starting_structure": "a calculated one from the Materials Project", "before_relaxation": {"space_group": "P-3m1", "cell": {"a": 3.892, "c": 6.634}, "sites": [["Co", "1a", 0, 0, 0], ["I", "2d", "1/3", "2/3", 0.2228]]}}, "values": {"volume_Å3_per_atom": 26.16, "density_g_per_cm3": 6.62, "formation_energy_eV_per_atom": -0.021, "band_gap_eV": 0.0, "magnetic_order": "ferromagnetic", "net_spin_moment_μB_per_formula_unit": 1.0, "largest_atomic_spin_moment_μB": 0.89}, "measured": ["Measured at an unlisted temperature: a = 3.960 Å and c = 6.650 Å (Wyckoff, Crystal Structures, volume 1, 1963; COD 9009100). The relaxed volume is 13.1% smaller. Only the cell is compared, since that entry's coordinates are uncertain."], "notes_on_the_results": {"notes": ["Relaxed CoI₂: space group P-3m1, 3 atoms in the primitive cell, 26.16 Å³ per atom, 6.62 g/cm³", "Neighbours: Co has 6 I at 2.61 Å [CoI₆ octahedron, angles 87 to 93°]. I has 3 Co at 2.61 Å. The shortest Co–Co distance is 3.80 Å.", "The strongest bonds, judged by their lengths, form layers, and the shortest contact between those is I–I at 4.09 Å.", "Formation energy: −0.021 eV per atom, from ferromagnetic hcp Co (space group P6_3/mmc) and solid I₂ (space group Cmce).", "Magnetism: undecided, since the lowest states are too close to rank with confidence. One has opposed spins and no net moment, and the results here are for another, which is ferromagnetic, with a net moment of 1.00 μB per formula unit (μ₀M = 0.148 T). The moments within atomic spheres, whose radii are about 0.4 of each atom's shortest bond and so grow with it, are Co 0.89 μB.", "This is the lowest state found from 16 collinear starts. On the structure relaxed from parallel spins, rougher runs with fewer k-points give the states these energies in meV per Co, by the share of Co–Co pairs that are opposed: parallel, 0; 2/3 at 3.80 Å, all at 6.25 Å and 2/3 at 6.58 Å, +0.9; 2/3 at 3.80 Å, none at 6.25 Å and 2/3 at 6.58 Å, +9.1; 2/3 at 3.80 Å, none at 6.25 Å and 1/3 at 6.58 Å, +14.0. With each relaxed and with the full k-points, the best other state lies 0.7 meV per Co higher. The list leaves out further states, from +16.2 up.", "The Co ions lie on a symmetry axis with their d level partly filled. Uniform strains that split it led to no clearly lower state, but no run started from a Jahn–Teller distortion that alternates from ion to ion. So PBEsol could have missed a gap that needs such a distortion, or an order of the orbitals or charges.", "Band gap (PBEsol): none, so it is a metal. The density of states at the Fermi level, averaged over about 0.1 eV, is 0.77 per eV per atom. Its spin polarisation is 100%, in favour of the majority spin. It is a half-metal: the minority spin has a gap of 0.66 eV, with the Fermi level 0.31 eV above the gap's lower edge."]}, "run_times": {"this_calculation": ["PBEsol single point, 21 runs: from 2 s (3 atoms, 288 k-points, light settings) to 27 s (12 atoms, 72 k-points, spin-polarised, light settings) on 4 vCPUs, summing to 3.5 min.", "PBEsol relaxation, 2 runs (3 atoms, 576 k-points, spin-polarised): 12 s (2 steps) and 51 s (11 steps) on 4 vCPUs (AMD EPYC).", "PBEsol relaxation, 5 runs (spin-polarised): from 52 s (6 atoms, 648 k-points, 9 steps) to 6.9 min (6 atoms, 1,800 k-points, 14 steps) on 16 vCPUs, summing to 11 min.", "PBEsol single point with band energies, 3 runs (3 atoms, 3,600 k-points, spin-polarised): from 25 s (bands at 42 k-points) to 29 s (bands at 349 k-points) on 4 vCPUs (AMD EPYC), summing to 79 s.", "Together these used 3.4 vCPU-hours."]}}